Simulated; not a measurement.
{"property": "cleavage", "host": "CuPd", "host_structure": "B2", "plane": "(1 1 1)", "series": ["The cleavage of B2 CuPd", "The cleavage of B2 crystals on (1 1 1)"], "definition": "The work of separation is the energy to part the crystal at a cut, per unit area, and so is the sum of the two new faces' energies. The rigid one moves the two sides apart with no atom relaxed, and the traction is its slope with the opening. The cut is the one with the lowest relaxed work that was found in the plane's own cell, and the lowest work also counts any wider cell that was searched. Griffith's toughness is the stress intensity at which a sharp mode-I crack on this plane releases the lowest work, by anisotropic elasticity in plane strain. It is given as a range over the directions of the crack's front. It leaves out lattice trapping and plastic flow, so a ductile metal's real toughness is far higher. The z axis is the plane's normal, so a slab's upper face is (1 1 1).", "method": "r²SCAN in VASP 6.6.1 (a patched build), on 18 atoms that are 15.5 Å thick, in a cell of 4.21 × 4.21 Å at 60°, with about 12.5 Å of vacuum once they're apart. The learned potential PET-MAD ranked 2 cuts of the plane's own cell, and searched the lowest for other forms, in 60 relaxations from shakes and bursts of heat. It searched 1 doubled cell likewise, for reconstructions and stepped cuts, in 346 more. r²SCAN then relaxed the starts that are listed, and every value and structure here is DFT's. No atom was added or removed, and a reconstruction of a longer period would be missed. Proposed forms in which a layer peels off were left out, since in a metastable crystal they begin another phase. So were clean faces on which the search's heat or hard shakes had put an atom on another element's site, or sunk one metal below another, which takes diffusion. The slab's middle, with 4 of its atoms, was held as in the crystal. The rest was relaxed on 48 k-points, and the energy is on 121 k-points, with Methfessel–Paxton smearing of 0.2 eV and, where its faces differ, a dipole correction. A relaxation had that only if the slab has a gap and its two vacuum levels differ by over 1 eV. The closed cell has the same points in the plane, and its cut was opened by lengthening its third vector, with fewer points along that as it opens, which can move the curve's tail by up to 3% of the work. All values are from plane waves to 600 eV and the PAW datasets Cu_GW and Pd_sv_GW. Stresses were corrected for the basis's Pulay stress. Moments, parallel on each face, were tried on any d elements among the atoms that lose bonds. A magnetic state is given if it's over 4 meV lower, so where moments are just setting in, a traction can be too high by a few per cent of the peak. PBEsol, RPBE and r²SCAN+rVV10 repeated the key energies, and the traction at r²SCAN's peak, as single points on its structures, strained to their own lattices, but for r²SCAN+rVV10, which is on r²SCAN's. The other functionals had the starting moments of r²SCAN's magnetic states, and tried no others. Bader's charges are from critic2. Neighbours are listed out to 3.15 Å, or to 1.22 times the nearest one's distance if that is more, and gaps are those on the k-mesh. There is no spin–orbit coupling, zero-point motion or temperature.", "known_errors": "The main method missed its check against published measurements, most of them taken from abstracts or at second hand: Griffith's toughness was off by 64% (1.3 MPa√m) at the median of 12 measured planes of metallic crystals, and too low in 9, as plastic flow adds to the real one, and the order was right in 60% of the pairs whose measurements differ by over 30%. The plane of lowest toughness was one that is seen to cleave most readily in 36 of 47 crystals. In a sample of planes, a finer k-mesh or a thicker slab moved the work by under 1%, but by 3% where a face reconstructs deeply. Single points in a second code, our DFT code, on the same structures gave most works within 2%, and all within about 4%. With dispersion a slab still attracts its images: twice the vacuum raised such functionals' works by up to 0.013 J/m², which is 3% of a layered crystal's. A harder search of the wider cells was then added wherever a wider form competes, except in metallic elements, but such a plane may have a still lower one. The traction is that of the cut of the lowest rigid work, and on the learned potential another cut's peak is over 10% lower in 4% of planes.", "rigid_work_of_separation_J_per_m2": {"r2SCAN": 3.97, "PBEsol": 4.29, "RPBE": 2.92, "r2SCAN+rVV10": 4.64}, "relaxed_work_of_separation_J_per_m2": {"r2SCAN": 3.8, "PBEsol": 4.11, "RPBE": 2.8, "r2SCAN+rVV10": 4.45}, "agreement_on_the_lowest_work": "The methods span 1.65 J/m², or 44% of their mean size.", "peak_traction_GPa": {"r2SCAN": 22.8, "PBEsol": 25.5, "RPBE": 18.4, "r2SCAN+rVV10": 24.8}, "agreement_on_the_traction": "The methods span 7.1 GPa, or 31% of their mean size.", "opening_at_the_peak_r2SCAN_ang": 0.6, "Griffith_toughness_r2SCAN_MPa_sqrt_m": [0.78, 0.83], "stiffness_along_the_normal_r2SCAN_GPa": 299, "cut": {"bonds_broken_in_the_cell": "6 Cu–Pd of 2.58 Å, 3 Pd–Pd of 2.98 Å, 3 Cu–Cu of 2.98 Å", "outermost_atoms": "1 Cu on the upper face and 1 Pd on the lower", "gap_between_its_atomic_planes_ang": 0.86, "bonds_broken_per_nm2": 78.0, "rigid_work_per_broken_bond_r2SCAN_eV": 0.32}, "perfect_crystal_r2SCAN": {"space_group": "Pm-3m (221)", "conventional_cell_to_which_the_indices_refer": {"a_ang": 2.98}, "atoms": [{"element": "Pd", "neighbours_ang": "8 Cu at 2.581, 6 Pd at 2.980", "bader_charge_e": -0.25}, {"element": "Cu", "neighbours_ang": "8 Pd at 2.581, 6 Cu at 2.980", "bader_charge_e": 0.25}]}, "rigid_opening_r2SCAN": {"columns": ["opening_ang", "energy_J_per_m2", "traction_GPa"], "rows": ["0 | 0.0 | -0.01", "0.15 | 0.105 | 12.7", "0.3 | 0.35 | 19.2", "0.45 | 0.664 | 22.1", "0.6 | 1.002 | 22.8", "0.8 | 1.452 | 21.9", "1.05 | 1.971 | 19.4", "1.4 | 2.6 | 15.5", "1.9 | 3.221 | 9.54", "2.6 | 3.679 | 4.15", "3.6 | 3.903 | 0.98", "apart | 3.968 | –"]}, "starts_on_the_coarser_mesh_r2SCAN": [{"start": "the rigid cut", "work_J_per_m2": 3.8, "ended": "as the one given"}, {"start": "a shake of the best", "work_J_per_m2": 3.8}], "relaxed_slab_r2SCAN": {"work_function_eV": {"upper_face": 4.65, "lower_face": 4.67}, "outermost_atoms_of_the_upper_face": [{"element": "Cu", "depth_ang": 0.0, "moved_outwards_ang": -0.17, "moved_sideways_ang": 0.0, "neighbours_ang": "1 Pd at 2.460, 3 Pd at 2.539, 3 Cu at 2.800", "bader_charge_e": 0.2}, {"element": "Pd", "depth_ang": 0.72, "moved_outwards_ang": -0.04, "moved_sideways_ang": 0.0, "neighbours_ang": "3 Cu at 2.521, 3 Cu at 2.539, 1 Cu at 2.562, 3 Pd at 2.989", "bader_charge_e": -0.33}, {"element": "Cu", "depth_ang": 1.38, "moved_outwards_ang": 0.16, "moved_sideways_ang": 0.0, "neighbours_ang": "3 Pd at 2.521, 3 Pd at 2.660, 1 Pd at 2.711, 3 Cu at 2.800, 3 Cu at 3.088", "bader_charge_e": 0.21}, {"element": "Pd", "depth_ang": 2.46, "moved_outwards_ang": -0.05, "moved_sideways_ang": 0.0, "neighbours_ang": "1 Cu at 2.460, 1 Cu at 2.542, 3 Cu at 2.570, 3 Cu at 2.660, 3 Pd at 2.932, 3 Pd at 2.989", "bader_charge_e": -0.23}], "outermost_atoms_of_the_lower_face": [{"element": "Pd", "depth_ang": 0.0, "moved_outwards_ang": -0.13, "moved_sideways_ang": 0.0, "neighbours_ang": "1 Cu at 2.480, 3 Cu at 2.554, 3 Pd at 2.867", "bader_charge_e": -0.17}, {"element": "Cu", "depth_ang": 0.78, "moved_outwards_ang": -0.05, "moved_sideways_ang": 0.0, "neighbours_ang": "3 Pd at 2.543, 4 Pd at 2.555, 3 Cu at 2.970", "bader_charge_e": 0.22}, {"element": "Pd", "depth_ang": 1.52, "moved_outwards_ang": 0.08, "moved_sideways_ang": 0.0, "neighbours_ang": "3 Cu at 2.543, 3 Cu at 2.617, 1 Cu at 2.630, 3 Pd at 2.867, 3 Pd at 3.037", "bader_charge_e": -0.21}, {"element": "Cu", "depth_ang": 2.48, "moved_outwards_ang": -0.03, "moved_sideways_ang": 0.0, "neighbours_ang": "1 Pd at 2.480, 1 Pd at 2.555, 3 Pd at 2.578, 3 Pd at 2.617, 3 Cu at 2.948, 3 Cu at 2.970", "bader_charge_e": 0.27}], "structure": {"cell_ang": [[4.214, 0.0, 0.0], [2.107, 3.65, 0.0], [0.0, 0.0, 27.1]], "atoms_ang": ["Pd -2.107 -1.217 6.378", "Cu 2.107 1.217 7.155", "Pd 0.000 0.000 7.894", "Cu 4.214 2.433 8.858", "Pd 2.107 1.217 9.711", "Cu 6.321 3.650 10.523", "Pd 4.214 2.433 11.413", "Cu 8.429 4.866 12.272", "Pd 6.321 3.650 13.132", "Cu 10.536 6.083 13.992", "Pd 8.429 4.866 14.852", "Cu 12.643 7.299 15.697", "Pd 10.536 6.083 16.604", "Cu 14.750 8.516 17.414", "Pd 12.643 7.299 18.240", "Cu 16.857 9.732 19.315", "Pd 14.750 8.516 19.976", "Cu 18.964 10.949 20.700"]}}, "run_times": ["r²SCAN relaxation of the crystal, in VASP (2 atoms): 168 s on 16 vCPUs (AMD EPYC).", "a search of cuts and their faces on the learned potential PET-MAD (18 atoms): 119 s on 16 vCPUs (Intel Xeon).", "r²SCAN relaxation of a slab, in VASP (18 atoms): 1,616 s on 16 vCPUs (AMD EPYC).", "r²SCAN trial of moments, in VASP (18 atoms): 1,190 s on 16 vCPUs (AMD EPYC).", "r²SCAN relaxation of a slab, from a shake, in VASP (18 atoms): 3,232 s on 16 vCPUs (AMD EPYC).", "r²SCAN single point of the closed cell, in VASP (18 atoms): 439 s on 16 vCPUs (AMD EPYC).", "r²SCAN single point of a slab, in VASP, 2 runs (18 atoms): 918 to 1,751 s each on 16 vCPUs (AMD EPYC, Intel Xeon).", "r²SCAN single point of a partly opened cut, in VASP, 10 runs (18 atoms): 475 to 836 s each on 16 vCPUs (AMD EPYC, Intel Xeon).", "PBEsol relaxation of the crystal, in VASP (2 atoms): 34 s on 16 vCPUs (AMD EPYC).", "PBEsol single point of the closed cell, in VASP (18 atoms): 222 s on 16 vCPUs (AMD EPYC).", "PBEsol single point of a slab, in VASP, 2 runs (18 atoms): 566 to 572 s each on 16 vCPUs (AMD EPYC).", "PBEsol single point of a partly opened cut, in VASP (18 atoms): 299 s on 16 vCPUs (AMD EPYC).", "RPBE relaxation of the crystal, in VASP (2 atoms): 44 s on 16 vCPUs (AMD EPYC).", "RPBE single point of the closed cell, in VASP (18 atoms): 407 s on 16 vCPUs (AMD EPYC).", "RPBE single point of a slab, in VASP, 2 runs (18 atoms): 317 to 820 s each on 16 vCPUs (Intel Xeon).", "RPBE single point of a partly opened cut, in VASP (18 atoms): 650 s on 16 vCPUs (AMD EPYC).", "r²SCAN+rVV10 single point of the closed cell, in VASP (18 atoms): 459 s on 16 vCPUs (AMD EPYC).", "r²SCAN+rVV10 single point of a slab, in VASP, 2 runs (18 atoms): 747 to 1,122 s each on 16 vCPUs (AMD EPYC).", "r²SCAN+rVV10 single point of a partly opened cut, in VASP (18 atoms): 661 s on 16 vCPUs (AMD EPYC).", "a search of faces in a wider cell on the learned potential PET-MAD, 2 runs (36 atoms): 311 to 801 s each on 16 vCPUs (AMD EPYC, Intel Xeon).", "r²SCAN phonons and stiffness of the unstrained crystal, in VASP (32 atoms): 3,199 s on 32 vCPUs (AMD EPYC)."]}